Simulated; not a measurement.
{"formula": "Ba2AgAu3Bi4", "space_group": "P-4m2", "property": "Mössbauer parameters", "of": {"nucleus": "197Au"}, "method": {"name": "r²SCAN+rVV10", "program": "dft", "known_error": "Those of linear gold(I) were 11 to 38% too small, and those of square-planar gold(III) up to 1.9 mm/s off, most of all where the measured one is near zero."}, "notes": ["Spin–orbit coupling is left out, which can move the gradients at and beside Au and Bi. In our tests it moved some heavy elements' by next to nothing, and Bi's in Bi₂Se₃ by over half.", "The line was fitted to shifts from −1.47 to +2.45 mm/s, so one outside that range may be further off."], "structure": {"cell": {"a": 4.961, "c": 11.61}, "sites": [["Ba", "2g", 0, 0.5, 0.2406], ["Ag", "1a", 0, 0, 0], ["Au", "1b", 0.5, 0.5, 0], ["Au", "2g", 0, 0.5, 0.633], ["Bi", "1c", 0.5, 0.5, 0.5], ["Bi", "1d", 0, 0, 0.5], ["Bi", "2g", 0, 0.5, 0.8713]], "relaxed_in": "r²SCAN+rVV10", "starting_structure": "a calculated one from the Alexandria database"}, "values": {"sites": {"Au1": {"isomer_shift_mm_per_s": null, "quadrupole_splitting_mm_per_s": -0.44, "Vzz_1e21_V_per_m2": -4.11, "asymmetry": 0, "Vzz_axis": "along c"}, "Au2": {"isomer_shift_mm_per_s": null, "quadrupole_splitting_mm_per_s": -0.8, "Vzz_1e21_V_per_m2": -7.56, "asymmetry": 0.01, "Vzz_axis": "along c (towards a neighbouring Bi)"}}}, "ground_state": {"method": "r²SCAN+rVV10", "program": "dft", "energy_above_hull_meV_per_atom": 24, "magnetic_order": "none"}, "notes_on_the_results": {"notes": ["The parameters are for atoms at rest. Velocities are for the γ ray of 77.3 keV. The splitting has the sign of eQVzz, for the ground level's tabulated quadrupole moment Q of +547 mb (Stone, IAEA, INDC(NDS)-0833, 2021). A site's number counts its element's sites in the structure's order.", "At Au1 the isomer shift comes out as +1.76 mm/s.", "At Au2 the isomer shift comes out as +2.57 mm/s.", "By Löwdin's projections in the DFT code, Au1's d orbitals hold 9.73 electrons, and dxy + dx²−y² − (dxz + dyz)/2 − dz² is +0.02, with z along the axis of Vzz; Au2's d orbitals hold 9.68 electrons, and dxy + dx²−y² − (dxz + dyz)/2 − dz² is 0.00, with z along the axis of Vzz. These counts move charge from anions to cations, so they compare only between sites with like neighbours, and to about 0.03 electron. A positive imbalance makes Vzz more positive, but uneven p orbitals, which aren't counted, often outweigh it.", "The isomer shift is against a source in Pt, from the density at the nucleus by a straight line that is fitted to the measured shifts of 12 sites. It misses those by nearly a fifth of their range, so the shift isn't given as a value."]}, "run_times": {"this_property": ["r²SCAN+rVV10 single point with electric field gradients (10 atoms, 1,440 k-points): 2.9 min on 4 vCPUs (Intel Xeon).", "r²SCAN+rVV10 single point with electric field gradients on a coarser k-mesh as a check (10 atoms, 648 k-points): 2.0 min on 4 vCPUs (Intel Xeon).", "r²SCAN+rVV10 single point (10 atoms, 294 k-points): 61 s on 4 vCPUs (AMD EPYC).", "Together these used 23 vCPU-minutes."]}}